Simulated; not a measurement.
{"formula": "Ag3TiSe4", "space_group": "P-43m", "property": "surface energy and work function", "of": {"face": "(1 1 0)", "termination": "half a plane of Ag, with Se at 0.18 Å beneath it as cut"}, "method": {"name": "r²SCAN+rVV10 on a slab", "program": "dft"}, "notes": ["The cut leaves half of one plane on each side, and a face that ends in a whole plane can have very different values.", "The cut breaks 7.5 Ag–Se (2.60 Å) and 3.7 Ag–Ti (3.07 Å) bonds per nm², for the two new faces together.", "The slab is bare and stoichiometric. A learned potential (PET-OMat) chose its cut and starting positions, from which r²SCAN+rVV10 relaxed it."], "caution": "Some of these results are doubtful; see the notes after them.", "values": {"surface_energy_J_per_m2": null, "work_function_eV": null}, "structure": {"cell": {"a": 6.148}, "sites": [["Ag", "3c", 0, 0.5, 0.5], ["Ti", "1b", 0.5, 0.5, 0.5], ["Se", "4e", 0.2712, 0.2712, 0.2712]], "relaxed_in": "r²SCAN+rVV10", "starting_structure": "a calculated one, made by putting other elements into a structure from the Materials Project or the Crystallography Open Database and relaxing it with the learned potential PET-OMat", "slab": {"atoms": 24, "thickness_A": 13.0, "surface_cell": {"a": 6.15, "b": 8.69, "gamma": 90.0}}}, "ground_state": {"method": "r²SCAN+rVV10", "program": "dft", "energy_above_hull_meV_per_atom": 106, "magnetic_order": "none"}, "notes_on_the_results": {"notes": ["More than 3.5 Å below the face, neighbouring atoms move 1.1 Å against each other as the slab relaxes, so it may no longer be a piece of this crystal. So its figures are unreliable, and none is given as a value."], "on_the_method": {"known_error": "None applies, since it gives no value."}}, "run_times": {"this_property": ["The learned potential PET-OMat, first guess at the structure, which DFT may not use (8 atoms): 9 s on 4 vCPUs (AMD EPYC).", "The learned potential PET-OMat, screening and relaxations of candidate slabs, 3 runs (at most 112 atoms): from 40 s (1 face) to 3.4 min (9 faces) on 16 vCPUs, summing to 5.6 min.", "r²SCAN+rVV10 relaxation in a fixed cell, 5 runs (cell with vacuum): from 41 s (24 atoms, 25 k-points, 5 steps) to 3.6 min (24 atoms, 30 k-points, 16 steps) on 16 vCPUs (AMD EPYC), summing to 8.3 min.", "r²SCAN+rVV10 single point, 6 runs: from 28 s (24 atoms, 49 k-points, cell with vacuum) to 92 s (48 atoms, 49 k-points, cell with vacuum) on 16 vCPUs (AMD EPYC), summing to 5.8 min.", "r²SCAN+rVV10 single point, 3 runs (8 atoms): from 51 s (891 k-points) to 2.3 min (945 k-points) on 4 vCPUs (AMD EPYC), summing to 5.2 min.", "Together these used 5.6 vCPU-hours.", "These runs were for 5 cuts of its faces together."]}}